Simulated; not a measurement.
{"formula": "Ni3As", "space_group": "I-4", "property": "electric field gradients and quadrupole couplings", "method": {"name": "r²SCAN", "program": "our DFT code", "known_error": "In our tests on 74 crystals, 83 quadrupole couplings of various elements lay typically 10% from the measured ones, and within 25% four times in five, though small ones can be far off."}, "notes": ["The gradients are for atoms at rest. Vzz is the tensor's principal value of largest size. A coupling is the size of eQVzz/h, for the isotope's tabulated quadrupole moment Q (Stone, IAEA, INDC(NDS)-0833, 2021). A site's number counts its element's sites in the structure's order."], "caution": "Some of these results are doubtful; see the notes after them.", "values": {"sites": {"Ni1": {"Vzz_1e21_V_per_m2": 3.26, "asymmetry": 0.52, "isotope": "61Ni", "quadrupole_coupling_size_MHz": 12.8, "highest_NQR_line_MHz": 6.67}, "Ni2": {"Vzz_1e21_V_per_m2": -3.12, "asymmetry": 0.83, "isotope": "61Ni", "quadrupole_coupling_size_MHz": 12.2, "highest_NQR_line_MHz": 6.78}, "Ni3": {"Vzz_1e21_V_per_m2": -3.24, "asymmetry": 0.63, "isotope": "61Ni", "quadrupole_coupling_size_MHz": 12.7, "highest_NQR_line_MHz": 6.76}, "As": {"Vzz_1e21_V_per_m2": -2.44, "asymmetry": 0.57, "Vzz_axis": "at 20° to its shortest bond (to Ni)", "isotope": "75As", "quadrupole_coupling_size_MHz": 18.4, "highest_NQR_line_MHz": 9.68}}}, "structure": {"cell": {"a": 9.097, "c": 4.524}, "sites": [["Ni", "8g", 0.0347, 0.1365, 0.2232], ["Ni", "8g", 0.0734, 0.61, 0.0245], ["Ni", "8g", 0.1655, 0.7175, 0.4827], ["As", "8g", 0.0494, 0.2153, 0.7286]], "relaxed_in": "r²SCAN", "starting_structure": "a guess, made by putting other elements into another crystal's structure, and relaxing or resizing it with learned potentials"}, "ground_state": {"method": "r²SCAN", "program": "our DFT code", "energy_above_hull_meV_per_atom": 31, "magnetic_order": "none"}, "notes_on_the_results": {"notes": ["By Löwdin's projections, As's p orbital along the axis of Vzz holds 1.31 electrons, and the two across it 1.29 each on average. These counts move charge from anions to cations, so they compare only between sites with like neighbours, and to about 0.03 electron. In our tests an imbalance of under 0.2 electron followed the gradient poorly.", "The gradient at Ni1, Ni2 and Ni3 is less sure than the known error says. In our repeats of gradients over 0.3 × 10²¹ V/m² that passed our other checks, our DFT code's and VASP's sizes differed by over a quarter at 17 of 48 sites of Ni and 12 of 44 of Ir, against 4% of all others.", "At Ni1, Ni2 and Ni3, a coarser mesh of k-points may change the gradient by up to a quarter, or by 0.04 × 10²¹ V/m² where it is small.", "Where the asymmetry is near 1, Vzz's sign and axis say little."]}, "run_times": {"this_property": ["Our DFT code, r²SCAN single point with electric field gradients, 2 runs (16 atoms): 52 s (648 k-points) and 55 s (1,029 k-points) on 16 vCPUs (Intel Xeon).", "Our DFT code, r²SCAN single point (16 atoms, 648 k-points): 51 s on 16 vCPUs (Intel Xeon).", "Together these used 42 vCPU-minutes."]}}